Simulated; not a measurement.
{"formula": "Sr3Al2P4", "space_group": "C2/c", "property": "surface energy and band edges", "of": {"face": "(0 0 1)", "terminations": ["half a plane of Sr, with AlP at 1.14 Å beneath it as cut", "half a plane of Sr, with AlP at 1.14 Å beneath it as cut"]}, "method": {"name": "r²SCAN on a slab, with HSE06 for the band edges that are marked so", "program": "dft", "known_error": "In our tests on ten faces, ionisation energies were on average 0.4 eV off in HSE06 and 0.8 in r²SCAN, and up to 1.1 and 1.7 too low (MgO), and seven faces' affinities 0.3 and 0.4 eV off on average, and up to 0.9 and 1.2; the surface energy is untested."}, "notes": ["The band edges are the crystal's own, and leave out the face's states in the gap, which either side may hold.", "The cut leaves half of one plane on each side, and a face that ends in a whole plane can have very different values.", "The cut breaks 10.4 Sr–P (3.03 to 3.50 Å) and 3.0 Al–P (2.38 Å) bonds per nm², for the two new faces together.", "The slab's two sides end in the same planes, but their atoms may lie differently, so its energy and stress are their means, and any pair of numbers has one for each.", "The slab is bare and stoichiometric. A learned potential (PET-OMat) chose its cut and starting positions, from which r²SCAN relaxed it, with its middle held. A reconstruction may have been missed.", "The remaining notes are on the crystal's structure and ground state.", "The gap in r²SCAN is typically 20 to 30% too narrow, by our tests."], "caution": "Some of these results are doubtful; see the notes after them.", "values": {"mean_surface_energy_J_per_m2": 0.73, "ionisation_energy_eV": [3.67, 3.62], "electron_affinity_eV": [2.04, 1.99], "ionisation_energy_hse06_eV": [3.89, 3.84], "electron_affinity_hse06_eV": [1.92, 1.86], "filled_surface_states_above_valence_top_eV": 0.43, "mean_tensile_surface_stress_averaged_over_directions_N_per_m": 0.1, "outer_atoms_move_out_from_slab_middle_A": [{"Sr": -0.01}, {"Sr": 0.01}]}, "structure": {"cell": {"a": 13.199, "b": 10.184, "c": 6.682, "beta": 91.21}, "sites": [["Sr", "4e", 0, 0.0983, 0.25], ["Sr", "8f", 0.1226, 0.3692, 0.5427], ["Al", "8f", 0.2051, 0.1231, 0.9197], ["P", "8f", 0.1186, 0.3225, 0.0237], ["P", "8f", 0.1608, 0.0789, 0.5789]], "relaxed_in": "r²SCAN", "starting_structure": "a calculated one from the Materials Project", "slab": {"atoms": 108, "thickness_A": 20.0, "surface_cell": {"a": 8.34, "b": 16.64, "gamma": 104.3}}}, "ground_state": {"method": "r²SCAN", "program": "dft", "energy_above_hull_meV_per_atom": 0, "magnetic_order": "none"}, "notes_on_the_results": {"notes": ["The surface stress isn't converged with thickness: a thinner slab gives 0.3 N/m.", "The remaining notes are on the crystal's structure and ground state.", "Learned potentials relaxed some other structures of this formula and put them higher, and DFT didn't calculate them, so one may still be lower."]}, "run_times": {"this_property": ["The learned potential PET-OMat, first guess at the structure, which DFT may not use (18 atoms): 8 s on 4 vCPUs (AMD EPYC).", "The learned potential PET-OMat, screening and relaxations of candidate slabs, 3 runs (at most 128 atoms): from 76 s (1 face) to 4.7 min (14 faces) on 16 vCPUs, summing to 8.8 min.", "r²SCAN relaxation in a fixed cell, 8 runs (cell with vacuum): from 17 s (36 atoms, 6 k-points, 5 steps) to 94 s (108 atoms, 4 k-points, 5 steps) on 16 vCPUs (AMD EPYC), summing to 5.8 min.", "r²SCAN single point, 17 runs: from 13 s (36 atoms, 9 k-points, cell with vacuum) to 5.9 min (108 atoms, 28 k-points, cell with vacuum) on 16 vCPUs (AMD EPYC), summing to 21 min.", "r²SCAN single point, 5 runs: from 14 s (18 atoms, 3×3×3 k-mesh) to 34 s (36 atoms, 4 k-points, cell with vacuum) on 4 vCPUs (AMD EPYC), summing to 2.1 min.", "r²SCAN single point with band energies, 4 runs (cell with vacuum): from 47 s (54 atoms, 9 k-points, bands at 20 k-points) to 4.4 min (108 atoms, 6 k-points, bands at 17 k-points) on 16 vCPUs (AMD EPYC), summing to 8.9 min.", "r²SCAN single point with band energies, 2 runs (18 atoms, bands at 1 k-point): 11 s (36 k-points) and 14 s (16 k-points) on 4 vCPUs (AMD EPYC).", "HSE06 single point (18 atoms, 36 k-points): 15 s on 32 vCPUs (AMD EPYC).", "HSE06 single point (72 atoms, 2 k-points, cell with vacuum): 22 min on 32 vCPUs (AMD EPYC).", "HSE06 single point, 3 runs (cell with vacuum): from 4.8 min to 15 min (both of those: 36 atoms, 4 k-points) on 16 vCPUs (AMD EPYC), summing to 33 min.", "Together these used 33 vCPU-hours.", "These runs were for 5 cuts of its faces together."]}}